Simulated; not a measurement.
{"subject": "Diffusion of Ti in place of Al, with one Al vacancy, along the Σ5 (310)[001] symmetric tilt boundary of CuAl2 (θ phase)", "series": ["Vacancies, alone or with a guest, diffusing along the Σ5 (310)[001] symmetric tilt boundary of CuAl2 (θ phase), in which the moving element changes", "Diffusion of Ti in place of Al, with one Al vacancy, along grain boundaries of CuAl2 (θ phase), in which the boundary changes"], "method": "Plane-wave PAW r²SCAN, at a cutoff of 450 eV, with no spin–orbit coupling, zero-point energy, tunnelling or entropy. The periodic cell has 168 sites and one defect, 9.6 Å from its images. Its size is fixed, as are the atoms at its second boundary, 13.4 Å away. The perfect crystal's cell has 96 sites, and meshes that are about as dense. A learned potential proposed the defect's forms and the hops between them, some of several atoms at once, within about 4.5 Å of the boundary. An optimiser of ours then relaxed on r²SCAN's forces the forms that might be lowest, and the forms and saddles of the lowest routes, aiming at 0.03 eV/Å, on 4 k-points and with a Gaussian smearing of 0.25 eV. It passed by those of the host's hops that the potential, corrected by the case's DFT results, put about 0.3 eV or more under their route's top. Hops in which atoms pass from site to site in a ring round the cell, or that take an antisite about half its width from the rest of the defect, were left out. Each relaxed hop was traced from end to end, in steps that move no atom by more than about 1 Å, so a short one may have no points but its ends and its top. No frequencies were calculated. Each energy is a single point on 23 k-points, with a search for lower electronic states, extrapolated from a smearing of 0.15 eV. There the program solves a few k-points and interpolates to the rest, and the search's trials take a coarser mesh. The other methods are such single points on r²SCAN's deciding structures, on 23 k-points, scaled to their own volume of CuAl2: PBEsol (360 eV, lengths × 1.0011) and RPBE (360 eV, lengths × 1.0199). Lengths, charges and moments are r²SCAN's. A route is a chain of hops that carries Ti on without end, at least partly along the named direction, and its migration barrier is its highest point over that defect's lowest form. A guest and its vacancy or extra atom travel together, within about half the cell's width, so routes on which they part are left out. Of the host's atoms only Al was sent from site to site, so forms and routes with antisites weren't sought, though any that turned up count. They could raise or lower the barrier. Each migration barrier counts from the lowest state in its own cell, so where the boundary binds the mover it can have a higher one than the crystal and still carry more.", "known_errors": "In random cases without a gap, a second search, twice as hard and on another potential, changed the easiest direction's value by 0.03 eV on average (2% of the mean value), and by over 0.1 eV in 4 of 32, and the other direction's by 0.02 eV on average (1% of the mean value), and by over 0.1 eV in 3 of 32. In tests, mostly of metals' grain boundaries, a new search in a cell of about twice the area changed the easiest direction's value by 0.15 eV on average (8% of the mean value), and by over 0.1 eV in 7 of 12, and the other direction's by 0.13 eV on average (6% of the mean value), and by over 0.1 eV in 3 of 11. One ordered boundary or interface at 0 K isn't a real one, which is more disordered and has many routes. ", "lab_check": "Too few measurements could be compared to pass or fail our migration barriers in conducting compounds. The mean error of r²SCAN was 1.56 eV for 3 loosely measured activation energies of guests in films of TiN (205% of their size, with all of ours too high). Such measurements disagree widely, and a film may have open gaps between its grains.", "clean_boundary": {"method": "r²SCAN", "crystal": "θ phase", "sigma": 5, "disorientation_deg": 36.87, "energy_J_m2": 0.273, "excess_volume_A": 0.07, "work_of_separation_J_m2": 2.49, "roomiest_hole_radius_A": 1.96, "roomiest_hole_radius_in_the_bulk_A": 1.85, "repeat_in_coincidence_cells": 1, "found_by": "A search of 829 trials on interatomic potentials, ranked by the learned PET-MAD, varied the grains' slide, the boundary's number of atoms and its repeat, at the crystal's composition. r²SCAN relaxed the lowest candidates, and this is the lowest of those that ended soundly, or the simplest that ties with it."}, "in_the_perfect_crystal": [{"defect": "Ti in place of Al, with one Al vacancy", "searched": {"PET-MAD": {"starts": 122, "forms": 30, "paths": 49}, "r²SCAN": {"forms": 7, "paths": 4, "further_tops_looked_at": 4}}, "forms": [{"form": "A", "Ti": {"neighbours_A": {"Al": [2.81, 2.81, 2.81, 2.81, 2.92, 2.93, 3.57, 3.58, 3.59, 3.6], "Cu": [3.18, 3.18, 3.18, 3.18, 3.18, 3.18, 3.19, 3.19]}, "next_atom_beyond_those_A": 4.41, "Voronoi_volume_A3": 19.4, "from_the_nearest_Al_site_A": 1.35, "Bader_charge_e": 1.19, "moment_muB": -0.0}, "emptiest_Al_site_before_it_was_emptied": {"neighbours_A": {"Cu": [2.56, 2.56, 2.56, 2.56], "Al": [2.7, 2.85, 2.85, 3.07, 3.07, 3.07, 3.07, 3.19, 3.19, 3.19, 3.19]}, "next_atom_beyond_those_A": 4.24, "Voronoi_volume_A3": 15.6}, "nearest_atom_to_that_site_now_A": 1.36, "Ti_to_that_A": 1.36, "over_the_lowest_form_eV": {"r²SCAN": 0.0}}, {"form": "B", "Ti": {"neighbours_A": {"Cu": [2.59, 2.6, 2.68, 2.69], "Al": [2.75, 2.87, 2.93, 2.93, 3.06, 3.07, 3.16, 3.16, 3.2, 3.2]}, "next_atom_beyond_those_A": 4.12, "Voronoi_volume_A3": 17.2, "from_the_nearest_Al_site_A": 0.17, "Bader_charge_e": 1.18, "moment_muB": 0.0}, "emptiest_Al_site_before_it_was_emptied": {"neighbours_A": {"Cu": [2.56, 2.56, 2.56, 2.56], "Al": [2.7, 2.85, 2.85, 3.07, 3.07, 3.07, 3.07, 3.19, 3.19, 3.19, 3.19]}, "next_atom_beyond_those_A": 4.24, "Voronoi_volume_A3": 15.6}, "nearest_atom_to_that_site_now_A": 2.58, "Ti_to_that_A": 2.69, "over_the_lowest_form_eV": {"r²SCAN": 0.83}}], "main_hops": [{"hop": 1, "between_forms": ["B", "one that isn't listed"], "atoms_that_move_A": [["Al", 2.65]], "Al_at_the_top": {"neighbours_A": {"Cu": [2.34, 2.34]}, "next_atom_beyond_those_A": 2.77, "Voronoi_volume_A3": 19.1, "Bader_charge_e": 1.19, "moment_muB": 0.0}, "top_over_the_lowest_form_eV": {"r²SCAN": 1.46}}, {"hop": 2, "between_forms": ["B", "B"], "atoms_that_move_A": [["Ti", 2.52]], "Ti_at_the_top": {"neighbours_A": {"Cu": [2.44, 2.44], "Al": [2.78, 2.78, 2.79, 2.79]}, "next_atom_beyond_those_A": 3.2, "Voronoi_volume_A3": 18.6, "Bader_charge_e": 1.17, "moment_muB": 0.86}, "top_over_its_two_ends_eV": {"r²SCAN": [0.67, 0.67]}, "top_over_the_lowest_form_eV": {"r²SCAN": 1.5}}], "lowest_route_in_any_direction": {"hops_in_a_repeat": 9, "repeat_A": 4.87, "highest_hop": 2, "migration_barrier_eV": {"r²SCAN": 1.5, "PBEsol": 1.39, "RPBE": 1.33}}}], "at_the_boundary": [{"defect": "Ti in place of Al, with one Al vacancy", "searched": {"PET-MAD": {"starts": 696, "forms": 313, "paths": 382}, "r²SCAN": {"forms": 29, "paths": 17, "further_tops_looked_at": 3}}, "forms": [{"form": "A", "Ti": {"height_A": 1.37, "neighbours_A": {"Al": [2.68, 2.84, 2.84, 2.85, 2.88, 2.9, 2.93, 3.08, 3.14], "Cu": [2.76, 2.77, 2.93, 2.96]}, "next_atom_beyond_those_A": 3.59, "Voronoi_volume_A3": 16.9, "from_the_nearest_Al_site_A": 0.64, "moment_muB": 0.0}, "emptiest_Al_site_before_it_was_emptied": {"height_A": 0.0, "neighbours_A": {"Cu": [2.38, 2.38, 2.38, 2.38]}, "next_atom_beyond_those_A": 2.66, "Voronoi_volume_A3": 13.7}, "nearest_atom_to_that_site_now_A": 2.06, "Ti_to_that_A": 4.07, "over_the_lowest_form_eV": {"r²SCAN": 0.0}}, {"form": "B", "Ti": {"height_A": 1.38, "neighbours_A": {"Al": [2.67, 2.84, 2.84, 2.84, 2.86, 2.91, 2.93, 3.09, 3.13], "Cu": [2.76, 2.76, 2.94, 2.99]}, "next_atom_beyond_those_A": 3.61, "Voronoi_volume_A3": 16.9, "from_the_nearest_Al_site_A": 0.65, "Bader_charge_e": 1.13, "moment_muB": -0.0}, "emptiest_Al_site_before_it_was_emptied": {"height_A": 0.0, "neighbours_A": {"Cu": [2.38, 2.38, 2.38, 2.38]}, "next_atom_beyond_those_A": 2.66, "Voronoi_volume_A3": 13.7}, "nearest_atom_to_that_site_now_A": 2.11, "Ti_to_that_A": 4.08, "over_the_lowest_form_eV": {"r²SCAN": 0.01}}, {"form": "C", "Ti": {"height_A": 2.34, "neighbours_A": {"Cu": [2.56, 2.58, 2.62, 2.69], "Al": [2.7, 2.74, 2.76, 2.8, 2.99, 3.0, 3.02, 3.07, 3.17, 3.24]}, "next_atom_beyond_those_A": 4.18, "Voronoi_volume_A3": 15.4, "from_the_nearest_Al_site_A": 0.1, "Bader_charge_e": 1.14, "moment_muB": 0.0}, "emptiest_Al_site_before_it_was_emptied": {"height_A": 0.0, "neighbours_A": {"Al": [2.66, 2.66, 2.85, 2.85, 2.99, 3.07, 3.07], "Cu": [2.83, 2.83, 2.83, 2.83]}, "next_atom_beyond_those_A": 3.35, "Voronoi_volume_A3": 17.2}, "nearest_atom_to_that_site_now_A": 2.17, "Ti_to_that_A": 3.45, "over_the_lowest_form_eV": {"r²SCAN": 0.51}}, {"form": "D", "Ti": {"height_A": 2.27, "neighbours_A": {"Cu": [2.6, 2.63, 2.64, 2.7], "Al": [2.74, 2.83, 2.83, 2.87, 2.97, 2.97, 3.0, 3.15, 3.16]}, "next_atom_beyond_those_A": 3.48, "Voronoi_volume_A3": 16.2, "from_the_nearest_Al_site_A": 0.05, "moment_muB": 0.0}, "emptiest_Al_site_before_it_was_emptied": {"height_A": 0.0, "neighbours_A": {"Cu": [2.38, 2.38, 2.38, 2.38]}, "next_atom_beyond_those_A": 2.66, "Voronoi_volume_A3": 13.7}, "nearest_atom_to_that_site_now_A": 1.75, "Ti_to_that_A": 5.58, "host_atoms_well_off_their_sites": 1, "over_the_lowest_form_eV": {"r²SCAN": 0.95}}, {"form": "E", "Ti": {"height_A": 2.41, "neighbours_A": {"Cu": [2.55, 2.6, 2.69, 2.72], "Al": [2.7, 2.86, 2.93, 2.93, 2.94, 2.95, 3.0]}, "next_atom_beyond_those_A": 3.25, "Voronoi_volume_A3": 17.2, "from_the_nearest_Al_site_A": 0.31, "Bader_charge_e": 1.19, "moment_muB": 0.0}, "emptiest_Al_site_before_it_was_emptied": {"height_A": 3.62, "neighbours_A": {"Cu": [2.54, 2.54, 2.56, 2.56], "Al": [2.68, 2.83, 2.83, 3.04, 3.04, 3.06, 3.06, 3.15, 3.18, 3.27]}, "next_atom_beyond_those_A": 3.62, "Voronoi_volume_A3": 15.6}, "nearest_atom_to_that_site_now_A": 2.52, "Ti_to_that_A": 2.52, "over_the_lowest_form_eV": {"r²SCAN": 1.1}}, {"form": "F", "Ti": {"height_A": 2.41, "neighbours_A": {"Cu": [2.56, 2.59, 2.69, 2.73], "Al": [2.71, 2.86, 2.93, 2.93, 2.94, 2.95, 3.01]}, "next_atom_beyond_those_A": 3.27, "Voronoi_volume_A3": 17.3, "from_the_nearest_Al_site_A": 0.29, "Bader_charge_e": 1.19, "moment_muB": 0.0}, "emptiest_Al_site_before_it_was_emptied": {"height_A": 3.62, "neighbours_A": {"Cu": [2.54, 2.54, 2.56, 2.56], "Al": [2.68, 2.83, 2.83, 3.04, 3.04, 3.06, 3.06, 3.15, 3.18, 3.27]}, "next_atom_beyond_those_A": 3.62, "Voronoi_volume_A3": 15.6}, "nearest_atom_to_that_site_now_A": 2.54, "Ti_to_that_A": 2.54, "over_the_lowest_form_eV": {"r²SCAN": 1.1}}, {"form": "G", "Ti": {"height_A": 3.62, "neighbours_A": {"Cu": [2.61, 2.62, 2.69, 2.7], "Al": [2.71, 2.84, 2.91, 2.92, 3.09, 3.12, 3.12, 3.14, 3.2, 3.2]}, "next_atom_beyond_those_A": 4.16, "Voronoi_volume_A3": 17.0, "from_the_nearest_Al_site_A": 0.13, "Bader_charge_e": 1.13, "moment_muB": 0.0}, "emptiest_Al_site_before_it_was_emptied": {"height_A": 2.27, "neighbours_A": {"Cu": [2.52, 2.52, 2.54, 2.54], "Al": [2.64, 2.83, 2.83, 2.85, 3.11, 3.13, 3.13, 3.13]}, "next_atom_beyond_those_A": 3.27, "Voronoi_volume_A3": 15.4}, "nearest_atom_to_that_site_now_A": 2.37, "Ti_to_that_A": 2.72, "over_the_lowest_form_eV": {"r²SCAN": 1.18}}, {"form": "H", "Ti": {"height_A": 1.69, "neighbours_A": {"Cu": [2.58, 2.62, 2.62, 2.65], "Al": [2.71, 2.9, 2.95, 2.96, 2.99, 2.99, 3.06, 3.07, 3.14, 3.28]}, "next_atom_beyond_those_A": 4.19, "Voronoi_volume_A3": 16.2, "from_the_nearest_Al_site_A": 0.12, "Bader_charge_e": 1.12, "moment_muB": 0.31}, "emptiest_Al_site_before_it_was_emptied": {"height_A": 2.25, "neighbours_A": {"Cu": [2.56, 2.56, 2.57, 2.57], "Al": [2.71, 2.88, 2.88, 2.95, 3.08, 3.08, 3.08, 3.08]}, "next_atom_beyond_those_A": 3.22, "Voronoi_volume_A3": 15.7}, "nearest_atom_to_that_site_now_A": 2.47, "Ti_to_that_A": 3.16, "over_the_lowest_form_eV": {"r²SCAN": 1.41}}, {"form": "I", "Ti": {"height_A": 0.01, "neighbours_A": {"Cu": [2.49, 2.5, 2.5, 2.5], "Al": [2.7, 2.71, 2.76, 2.77, 2.81, 3.04, 3.05, 3.21]}, "next_atom_beyond_those_A": 4.14, "Voronoi_volume_A3": 14.5, "from_the_nearest_Al_site_A": 0.23, "Bader_charge_e": 1.08, "moment_muB": 0.0}, "emptiest_Al_site_before_it_was_emptied": {"height_A": 1.64, "neighbours_A": {"Cu": [2.53, 2.53, 2.53, 2.53], "Al": [2.74, 3.03, 3.03, 3.08, 3.08, 3.1, 3.1, 3.14, 3.23, 3.24, 3.28]}, "next_atom_beyond_those_A": 4.21, "Voronoi_volume_A3": 16.0}, "nearest_atom_to_that_site_now_A": 2.46, "Ti_to_that_A": 3.34, "over_the_lowest_form_eV": {"r²SCAN": 1.79}}, {"form": "J", "Ti": {"height_A": 0.01, "neighbours_A": {"Cu": [2.48, 2.49, 2.55, 2.56], "Al": [2.68, 2.72, 2.72, 2.76, 2.76, 2.98]}, "next_atom_beyond_those_A": 3.25, "Voronoi_volume_A3": 14.7, "from_the_nearest_Al_site_A": 0.3, "Bader_charge_e": 1.07, "moment_muB": -0.0}, "emptiest_Al_site_before_it_was_emptied": {"height_A": 0.0, "neighbours_A": {"Cu": [2.63, 2.63, 2.67, 2.67, 2.67, 2.67], "Al": [2.99, 3.02, 3.02, 3.03, 3.03, 3.03, 3.03]}, "next_atom_beyond_those_A": 3.49, "Voronoi_volume_A3": 16.2}, "nearest_atom_to_that_site_now_A": 2.65, "Ti_to_that_A": 3.28, "over_the_lowest_form_eV": {"r²SCAN": 2.08}}], "main_hops": [{"hop": 1, "between_forms": ["E", "one that isn't listed"], "atoms_that_move_A": [["Al", 3.23]], "Al_at_the_top": {"height_A": 1.77, "neighbours_A": {"Cu": [2.39, 2.41], "Al": [2.54, 2.57], "Ti": [2.64]}, "next_atom_beyond_those_A": 2.93, "Voronoi_volume_A3": 18.0, "moment_muB": -0.0}, "top_over_the_lowest_form_eV": {"r²SCAN": 1.48}}, {"hop": 2, "between_forms": ["F", "C"], "atoms_that_move_A": [["Al", 3.29]], "Al_at_the_top": {"height_A": 1.77, "neighbours_A": {"Cu": [2.4, 2.41], "Al": [2.54, 2.56], "Ti": [2.63]}, "next_atom_beyond_those_A": 2.91, "Voronoi_volume_A3": 18.0, "moment_muB": -0.0}, "top_over_its_two_ends_eV": {"r²SCAN": [0.4, 0.99]}, "top_over_the_lowest_form_eV": {"r²SCAN": 1.5}}, {"hop": 3, "between_forms": ["F", "one that isn't listed"], "atoms_that_move_A": [["Ti", 2.42]], "Ti_at_the_top": {"height_A": 2.94, "neighbours_A": {"Cu": [2.48, 2.51]}, "next_atom_beyond_those_A": 2.8, "Voronoi_volume_A3": 18.4, "Bader_charge_e": 1.22, "moment_muB": 0.46}, "top_over_the_lowest_form_eV": {"r²SCAN": 1.52}}, {"hop": 4, "between_forms": ["E", "G"], "atoms_that_move_A": [["Ti", 2.41]], "Ti_at_the_top": {"height_A": 2.93, "neighbours_A": {"Cu": [2.47, 2.51]}, "next_atom_beyond_those_A": 2.82, "Voronoi_volume_A3": 18.3, "Bader_charge_e": 1.22, "moment_muB": 0.49}, "top_over_its_two_ends_eV": {"r²SCAN": [0.43, 0.35]}, "top_over_the_lowest_form_eV": {"r²SCAN": 1.53}}, {"hop": 5, "between_forms": ["one that isn't listed", "one that isn't listed"], "atoms_that_move_A": [["Ti", 3.08], ["Al", 2.32]], "Ti_at_the_top": {"height_A": 0.89, "neighbours_A": {"Cu": [2.43, 2.56], "Al": [2.53, 2.65, 2.78, 3.0, 3.1]}, "next_atom_beyond_those_A": 3.14, "Voronoi_volume_A3": 18.2, "Bader_charge_e": 0.97, "moment_muB": -0.0}, "top_over_the_lowest_form_eV": {"r²SCAN": 2.41}}, {"hop": 6, "between_forms": ["H", "D"], "atoms_that_move_A": [["Ti", 3.18], ["Al", 1.46]], "Ti_at_the_top": {"height_A": 2.15, "neighbours_A": {"Cu": [2.53, 2.81, 3.11, 3.21], "Al": [2.64, 2.68, 2.88, 2.91, 3.02]}, "next_atom_beyond_those_A": 3.33, "Voronoi_volume_A3": 19.8, "moment_muB": 1.1}, "top_over_its_two_ends_eV": {"r²SCAN": [1.02, 1.48]}, "top_over_the_lowest_form_eV": {"r²SCAN": 2.43}}, {"hop": 7, "between_forms": ["I", "J"], "atoms_that_move_A": [["Al", 2.7]], "Al_at_the_top": {"height_A": 0.89, "neighbours_A": {"Cu": [2.33, 2.36]}, "next_atom_beyond_those_A": 2.76, "Voronoi_volume_A3": 19.7, "Bader_charge_e": 1.23, "moment_muB": -0.0}, "top_over_its_two_ends_eV": {"r²SCAN": [0.65, 0.36]}, "top_over_the_lowest_form_eV": {"r²SCAN": 2.44}}], "lowest_route_along_[001]": {"hops_in_a_repeat": 9, "repeat_A": {"[001]": 4.8, "[1-30]": 0.0}, "highest_hop": 4, "migration_barrier_eV": {"r²SCAN": 1.53, "PBEsol": 1.4, "RPBE": 1.35}}, "lowest_route_along_[1-30]": {"highest_hop": 7, "migration_barrier_eV": {"r²SCAN": 2.44, "PBEsol": 2.52, "RPBE": 2.17}}}], "result": {"in the perfect crystal": {"migration_barrier_eV": {"r²SCAN": 1.5, "PBEsol": 1.39, "RPBE": 1.33}}, "along [001]": {"migration_barrier_eV": {"r²SCAN": 1.53, "PBEsol": 1.4, "RPBE": 1.35}}, "along [1-30]": {"migration_barrier_eV": {"r²SCAN": 2.44, "PBEsol": 2.52, "RPBE": 2.17}}, "segregation_energy_eV_negative_if_bound": {"r²SCAN": -0.41, "PBEsol": -0.47, "RPBE": -0.44}, "easiest_top_over_the_lowest_state_in_the_perfect_crystal_eV": {"r²SCAN": 1.11, "PBEsol": 0.93, "RPBE": 0.91}, "easiest_direction_less_the_perfect_crystal_eV": {"r²SCAN": 0.03, "PBEsol": 0.01, "RPBE": 0.02}, "agreement": "In r²SCAN, PBEsol and RPBE the difference is within 0.05 eV of zero.", "with_the_segregation_energy_counted": {"about": "That difference plus the segregation energy is the change in the activation energy of the flux that this defect carries, while it's dilute and in equilibrium with the perfect crystal. A strongly bound one soon fills its sites, and then gains less. Another defect may carry more.", "easiest_direction_less_the_perfect_crystal_eV": {"r²SCAN": -0.38, "PBEsol": -0.46, "RPBE": -0.42}, "agreement": "The methods agree on the sign. In r²SCAN, PBEsol and RPBE that flux has a lower activation energy along the boundary. They span 0.08 eV, or 17% of the largest."}, "log10_rates": {"about": "The common logarithm of (kT/h) exp(−E/kT), per second, with that migration barrier as E. The prefactor is assumed, and entropies and correlation are left out, so it may be off by a few powers of ten. It's for a defect that is already there.", "at_100_C": {"easiest direction": {"r²SCAN": -7.8, "PBEsol": -6.0, "RPBE": -5.3, "spread": 2.5}, "perfect crystal": {"r²SCAN": -7.4, "PBEsol": -5.9, "RPBE": -5.1, "spread": 2.3}}, "at_400_C": {"easiest direction": {"r²SCAN": 1.7, "PBEsol": 2.7, "RPBE": 3.0, "spread": 1.3}, "perfect crystal": {"r²SCAN": 1.9, "PBEsol": 2.7, "RPBE": 3.2, "spread": 1.3}}}}, "structures": {"of": "Ti in place of Al, with one Al vacancy, at the boundary, relaxed in r²SCAN", "cell_A": [[9.5995, 0.0, 0.0], [-2.3999, 9.4891, 0.0], [0.0, 0.0, 26.7024]], "boundary_at_z_A": 13.35, "symbols": "Cu Cu Cu Cu Cu Cu Cu Cu Cu Cu Cu Cu Al Al Al Al Al Al Al Al Al Al Al Al Al Al Al Al Cu Cu Cu Cu Cu Cu Cu Cu Cu Cu Cu Cu Cu Cu Cu Cu Cu Cu Cu Cu Cu Cu Cu Cu Cu Cu Cu Cu Cu Cu Cu Cu Cu Cu Cu Cu Cu Cu Cu Cu Cu Cu Cu Cu Al Al Al Al Al Al Al Al Al Al Al Al Al Al Al Al Al Al Al Al Al Al Al Al Al Al Al Al Al Al Al Al Al Al Al Al Al Al Al Al Al Al Al Al Al Al Al Al Al Al Al Al Al Al Al Al Al Al Al Al Al Al Al Al Al Al Al Al Al Al Al Al Al Al Al Al Al Al Al Al Al Al Al Al Al Al Al Al Al Al Al Al Al Al Ti", "lowest_form_A": [[1.2, 1.06, 0.0], [3.6, 1.06, 0.0], [5.97, 4.74, 1.99], [3.63, 4.74, 1.99], [3.63, 4.74, 24.72], [5.97, 4.74, 24.72], [6.0, 1.06, 0.0], [8.4, 1.06, 0.0], [10.77, 4.74, 1.99], [8.43, 4.74, 1.99], [8.43, 4.74, 24.72], [10.77, 4.74, 24.72], [4.8, 6.38, 0.0], [4.8, 3.39, 0.0], [2.4, 5.23, 0.0], [2.4, 8.3, 0.0], [4.8, 8.8, 1.51], [2.4, 2.55, 1.64], [2.4, 2.55, 25.06], [4.8, 8.8, 25.19], [9.6, 6.38, 0.0], [9.6, 3.39, 0.0], [7.2, 5.23, 0.0], [7.2, 8.3, 0.0], [9.6, 8.8, 1.51], [7.2, 2.55, 1.64], [7.2, 2.55, 25.06], [9.6, 8.8, 25.19], [6.0, 8.56, 3.8], [3.61, 8.56, 3.8], [1.2, 2.84, 5.73], [3.6, 2.84, 5.73], [3.59, 6.64, 7.67], [6.0, 6.63, 7.67], [3.6, 0.92, 9.49], [1.21, 0.95, 9.54], [3.54, 4.67, 11.41], [1.19, 4.72, 11.49], [6.01, 8.39, 13.35], [3.6, 8.38, 13.35], [1.14, 4.81, 15.35], [3.53, 4.74, 15.3], [1.17, 0.96, 17.1], [3.56, 0.94, 17.12], [5.97, 6.66, 19.06], [3.57, 6.67, 19.07], [3.59, 2.84, 20.95], [1.19, 2.84, 20.96], [3.6, 8.57, 22.9], [5.99, 8.57, 22.91], [10.8, 8.55, 3.8], [8.41, 8.56, 3.8], [6.0, 2.83, 5.75], [8.4, 2.83, 5.75], [8.4, 6.64, 7.68], [10.79, 6.64, 7.67], [8.4, 0.91, 9.55], [6.03, 0.88, 9.53], [8.38, 4.71, 11.49], [6.0, 4.66, 11.47], [10.79, 8.49, 13.37], [8.41, 8.48, 13.36], [5.98, 4.71, 15.24], [8.34, 4.75, 15.21], [5.99, 0.93, 17.16], [8.37, 0.94, 17.14], [10.77, 6.66, 19.08], [8.37, 6.66, 19.06], [8.38, 2.84, 20.95], [5.99, 2.85, 20.96], [8.4, 8.56, 22.9], [10.79, 8.57, 22.9], [4.8, 0.72, 2.25], [2.4, 6.95, 2.28], [4.81, 3.11, 3.52], [4.8, 6.3, 3.63], [2.4, 1.3, 4.08], [2.4, 4.5, 4.22], [2.4, 6.93, 5.42], [4.8, 0.59, 5.47], [4.8, 5.08, 6.03], [4.8, 8.25, 6.08], [2.39, 1.2, 7.27], [2.4, 4.4, 7.36], [2.4, 8.87, 7.89], [4.81, 2.54, 7.96], [4.79, 4.98, 9.2], [4.81, 8.14, 9.34], [2.38, 3.19, 9.73], [2.38, 6.38, 9.92], [4.84, 2.47, 11.0], [2.27, 8.85, 11.14], [4.8, 6.86, 11.76], [1.84, 3.37, 13.58], [2.35, 6.13, 13.37], [4.63, 3.81, 13.36], [4.91, 1.12, 13.37], [2.39, 0.74, 14.83], [4.79, 6.9, 14.98], [2.37, 8.76, 15.62], [4.8, 2.54, 15.71], [2.36, 6.37, 16.86], [2.35, 3.22, 16.94], [4.77, 8.18, 17.4], [4.76, 5.01, 17.52], [4.78, 2.57, 18.72], [2.37, 8.9, 18.8], [2.38, 4.42, 19.34], [2.37, 1.22, 19.38], [4.79, 8.29, 20.64], [4.78, 5.09, 20.68], [4.79, 0.6, 21.23], [2.38, 6.94, 21.31], [2.4, 4.5, 22.48], [2.39, 1.32, 22.62], [4.8, 6.3, 23.08], [4.8, 3.12, 23.17], [2.4, 6.95, 24.43], [4.8, 0.73, 24.45], [9.6, 0.72, 2.25], [7.2, 6.95, 2.28], [9.6, 3.12, 3.52], [9.6, 6.3, 3.63], [7.21, 1.3, 4.09], [7.2, 4.5, 4.23], [7.2, 6.92, 5.41], [9.6, 0.59, 5.48], [9.6, 5.08, 6.04], [9.6, 8.26, 6.08], [7.22, 1.18, 7.28], [7.2, 4.38, 7.41], [7.2, 8.88, 7.9], [9.6, 2.56, 7.98], [9.59, 4.99, 9.24], [9.6, 8.2, 9.34], [7.22, 3.17, 9.8], [7.19, 6.37, 9.95], [9.58, 2.53, 11.13], [7.33, 8.85, 11.14], [9.59, 6.92, 11.79], [7.22, 0.6, 11.81], [7.42, 3.19, 13.32], [7.21, 6.12, 13.34], [9.57, 1.14, 13.37], [7.22, 0.63, 14.88], [9.56, 6.95, 14.97], [7.21, 8.76, 15.6], [9.52, 2.59, 15.6], [7.16, 6.34, 16.82], [7.18, 3.21, 16.92], [9.57, 8.2, 17.41], [9.54, 5.01, 17.52], [9.58, 2.57, 18.71], [7.18, 8.9, 18.79], [7.18, 4.41, 19.31], [7.18, 1.2, 19.4], [9.58, 8.3, 20.63], [9.57, 5.08, 20.68], [9.59, 0.6, 21.22], [7.18, 6.94, 21.3], [7.2, 4.5, 22.48], [7.19, 1.32, 22.62], [9.6, 6.3, 23.08], [9.59, 3.12, 23.17], [7.2, 6.95, 24.42], [9.6, 0.73, 24.45], [2.44, 1.31, 11.98]], "top_of_the_easiest_route_A": [[1.2, 1.06, 0.0], [3.6, 1.06, 0.0], [5.97, 4.74, 1.99], [3.63, 4.74, 1.99], [3.63, 4.74, 24.72], [5.97, 4.74, 24.72], [6.0, 1.06, 0.0], [8.4, 1.06, 0.0], [10.77, 4.74, 1.99], [8.43, 4.74, 1.99], [8.43, 4.74, 24.72], [10.77, 4.74, 24.72], [4.8, 6.38, 0.0], [4.8, 3.39, 0.0], [2.4, 5.23, 0.0], [2.4, 8.3, 0.0], [4.8, 8.8, 1.51], [2.4, 2.55, 1.64], [2.4, 2.55, 25.06], [4.8, 8.8, 25.19], [9.6, 6.38, 0.0], [9.6, 3.39, 0.0], [7.2, 5.23, 0.0], [7.2, 8.3, 0.0], [9.6, 8.8, 1.51], [7.2, 2.55, 1.64], [7.2, 2.55, 25.06], [9.6, 8.8, 25.19], [5.99, 8.55, 3.8], [3.6, 8.55, 3.79], [1.2, 2.81, 5.76], [3.58, 2.82, 5.78], [3.59, 6.58, 7.6], [5.98, 6.6, 7.63], [3.63, 0.68, 9.47], [1.24, 0.88, 9.52], [3.61, 5.18, 11.47], [1.28, 4.77, 11.38], [6.02, 8.53, 13.4], [3.6, 8.57, 13.36], [1.22, 4.81, 15.34], [3.57, 4.79, 15.29], [1.2, 0.99, 17.12], [3.59, 0.99, 17.1], [5.99, 6.7, 19.06], [3.6, 6.7, 19.07], [3.6, 2.86, 20.95], [1.2, 2.86, 20.95], [3.61, 8.58, 22.9], [6.0, 8.58, 22.91], [10.79, 8.56, 3.79], [8.39, 8.55, 3.79], [5.98, 2.8, 5.78], [8.38, 2.8, 5.75], [8.38, 6.6, 7.6], [10.79, 6.54, 7.56], [8.41, 0.94, 9.58], [5.98, 0.92, 9.61], [8.37, 4.72, 11.36], [6.01, 4.79, 11.38], [10.82, 8.54, 13.33], [8.41, 8.5, 13.34], [6.0, 4.78, 15.27], [8.35, 4.81, 15.34], [5.99, 0.99, 17.1], [8.39, 0.99, 17.14], [10.79, 6.7, 19.07], [8.39, 6.71, 19.07], [8.4, 2.86, 20.96], [6.0, 2.87, 20.94], [8.41, 8.58, 22.91], [10.8, 8.58, 22.91], [4.8, 0.73, 2.25], [2.4, 6.94, 2.27], [4.79, 3.11, 3.54], [4.79, 6.29, 3.63], [2.39, 1.3, 4.09], [2.4, 4.47, 4.22], [2.4, 6.92, 5.36], [4.78, 0.58, 5.47], [4.76, 5.04, 6.01], [4.79, 8.26, 6.07], [2.39, 1.16, 7.31], [2.4, 4.21, 7.64], [2.42, 8.78, 7.84], [4.78, 2.5, 8.04], [4.81, 4.98, 9.18], [4.79, 8.18, 9.23], [2.35, 6.3, 9.74], [2.44, 8.67, 11.09], [4.96, 7.12, 11.76], [2.36, 0.65, 11.76], [2.31, 3.09, 13.24], [2.4, 6.23, 13.43], [4.73, 4.14, 13.27], [4.75, 1.38, 12.95], [2.41, 0.76, 14.83], [4.8, 7.0, 14.99], [2.4, 8.84, 15.56], [4.77, 2.52, 15.48], [2.4, 6.44, 16.84], [2.41, 3.24, 16.94], [4.79, 8.24, 17.42], [4.78, 5.04, 17.52], [4.79, 2.61, 18.7], [2.39, 8.94, 18.78], [2.4, 4.45, 19.34], [2.4, 1.24, 19.38], [4.8, 8.32, 20.64], [4.8, 5.11, 20.68], [4.8, 0.62, 21.22], [2.4, 6.96, 21.31], [2.4, 4.52, 22.48], [2.4, 1.33, 22.61], [4.8, 6.32, 23.08], [4.8, 3.13, 23.17], [2.4, 6.96, 24.42], [4.8, 0.74, 24.46], [9.6, 0.73, 2.25], [7.19, 6.94, 2.27], [9.59, 3.11, 3.53], [9.59, 6.3, 3.62], [7.19, 1.3, 4.08], [7.19, 4.46, 4.23], [7.18, 6.9, 5.38], [9.59, 0.57, 5.47], [9.59, 5.02, 6.0], [9.58, 8.24, 6.05], [7.19, 1.18, 7.34], [7.2, 4.35, 7.39], [7.2, 8.86, 7.89], [9.59, 2.51, 7.99], [9.58, 4.94, 9.15], [9.58, 8.06, 9.25], [7.16, 3.16, 9.81], [7.21, 6.36, 9.84], [9.84, 2.59, 11.0], [7.21, 8.77, 11.1], [9.62, 6.94, 11.76], [7.24, 0.7, 11.82], [7.2, 3.19, 13.3], [7.2, 6.16, 13.36], [9.6, 4.36, 13.35], [9.58, 1.27, 13.32], [7.2, 0.8, 14.84], [9.6, 7.01, 14.97], [7.21, 8.84, 15.6], [9.58, 2.61, 15.62], [7.18, 6.42, 16.84], [7.16, 3.24, 16.93], [9.6, 8.23, 17.41], [9.58, 5.05, 17.56], [9.6, 2.61, 18.72], [7.19, 8.94, 18.8], [7.2, 4.45, 19.34], [7.19, 1.24, 19.38], [9.6, 8.33, 20.64], [9.6, 5.12, 20.68], [9.6, 0.62, 21.23], [7.2, 6.96, 21.31], [7.2, 4.52, 22.48], [7.2, 1.33, 22.61], [9.6, 6.31, 23.08], [9.6, 3.13, 23.17], [7.2, 6.96, 24.42], [9.6, 0.74, 24.46], [3.24, 2.97, 10.42]]}, "run_times": ["search for forms and paths on the learned potential PET-MAD (167 atoms): 4,008 s on 16 vCPUs (Intel Xeon).", "r²SCAN relaxations of forms, paths and saddles in the DFT code, 18 runs (167 atoms): 18 to 148 s each on one H100.", "force constants on the learned potential PET-MAD, from which DFT's optimiser starts, 17 runs (167 atoms): 49 to 259 s each on 8 vCPUs (AMD EPYC, Intel Xeon).", "search for forms and paths on the learned potential PET-MAD, 11 runs (95 to 167 atoms): 3 to 686 s each on 8 vCPUs (AMD EPYC, Intel Xeon).", "r²SCAN single point, with a search for lower electronic states, in the DFT code, 22 runs (95 to 168 atoms): 19 to 51 s each on one H100.", "PBEsol stresses of the perfect crystal, for its lattice, in the DFT code (6 atoms): 51 s on 16 vCPUs (AMD EPYC).", "PBEsol single point, with a search for lower electronic states, in the DFT code, 10 runs (95 to 168 atoms): 15 to 34 s each on one H100.", "RPBE stresses of the perfect crystal, for its lattice, in the DFT code (6 atoms): 49 s on 16 vCPUs (AMD EPYC).", "RPBE single point, with a search for lower electronic states, in the DFT code, 10 runs (95 to 168 atoms): 16 to 30 s each on one H100.", "r²SCAN relaxations of forms, paths and saddles in the DFT code, 15 runs (95 atoms): 199 to 2,107 s each on 8 vCPUs (AMD EPYC, AMD EPYC 9755, Intel Xeon, Intel Xeon 6975P-C).", "r²SCAN single point, with a search for lower electronic states, in the DFT code (96 atoms): 247 s on 8 vCPUs (AMD EPYC).", "PBEsol single point, with a search for lower electronic states, in the DFT code (96 atoms): 120 s on 8 vCPUs (AMD EPYC).", "RPBE single point, with a search for lower electronic states, in the DFT code (96 atoms): 129 s on 8 vCPUs (AMD EPYC)."]}